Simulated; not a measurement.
{"formula": "ZnAlAsSe", "space_group": "R3m", "property": "point defect", "of": {"defect": "Si on Al's site"}, "method": {"name": "DD-RSH-CAM supercell at one k-point, with the atoms held where r²SCAN left them after a search in PBEsol, and corrected for its size", "program": "VASP 6.6.1, with our DFT code for the band gap and the permittivities, and pydefect 0.10.1 for the correction", "known_error": "Seventeen donors' levels were 0.19 eV from measured ones on average, but the six deeper than 0.1 eV were 0.4 off and the worst 1.7."}, "notes": ["VASP then ran DD-RSH-CAM on four of the defect's structures and on the perfect cell, with the atoms held. Those are the states that were stable in r²SCAN or might become so, and the hybrid hasn't tested any other charge. The valence-band top is the perfect cell's highest level, moved by r²SCAN's step from its k-point to the true top, and the gap of 2.8 eV is DD-RSH-CAM's by our DFT code. DD-RSH-CAM's share of exact exchange falls from 100% at short range to 14% at long range, which is the inverse of the crystal's electronic permittivity, and is half way between at 0.4 Å.", "Only the nearest neighbours are listed, so longer bonds may be left out.", "The remaining notes are on the crystal's structure and ground state.", "The gap in r²SCAN is typically 20 to 30% too narrow, by our tests."], "caution": "Some of these results are doubtful; see the notes after them.", "structure": {"cell": {"a": 4.011, "c": 19.629}, "sites": [["Zn", "3a", 0, 0, 0], ["Al", "3a", 0, 0, 0.496], ["As", "3a", 0, 0, 0.1234], ["Se", "3a", 0, 0, 0.6205]], "relaxed_in": "r²SCAN", "starting_structure": "a calculated one, made by putting other elements into a structure from the Materials Project or the Crystallography Open Database and relaxing it with the learned potential PET-OMat"}, "values": {"host_band_gap_eV": 2.83, "stable_charges": [1, 0, -1], "further_charges_may_be_stable": true, "transition_levels": [{"charges": "+1/0", "above_valence_band_eV": 2.67, "below_conduction_band_eV": 0.16}, {"charges": "0/-1", "above_valence_band_eV": 2.72, "below_conduction_band_eV": 0.11}]}, "ground_state": {"method": "r²SCAN", "program": "our DFT code", "energy_above_hull_meV_per_atom": 1, "magnetic_order": "none"}, "notes_on_the_results": {"notes": ["Charges from +1 to −3 were calculated, in a supercell of 48 atoms whose images lie 10.6 Å apart. There, at one mean-value k-point, away from Γ, VASP relaxed 17 defect structures with PBEsol, and then, with r²SCAN, the best at each charge that the defect held. A relaxation stops, often at its first step in the second functional, once it is predicted to gain under 4 meV more in the first or 8 meV in the second, and that gain is counted. One that runs out of steps may have up to 50 meV left. The size correction (after Kumagai and Oba) uses a static permittivity of 10.0.", "As the Fermi level rises through the gap, the defect's charge goes from +1 to 0, then −1. (+1/0) lies 2.67 eV above the valence-band top and 0.16 eV below the conduction-band bottom. (0/−1) lies 2.72 eV above the valence-band top and 0.11 eV below the conduction-band bottom.", "Counting from the valence-band top, the study from r²SCAN's energies, in HSE06's gap of 2.4 eV, has (+1/0) at 2.25 eV. That puts (+1/0) 0.16 eV below HSE06's conduction-band bottom. That study's energy at a charge of 0 isn't plain r²SCAN's, whose self-interaction tends to spread a carrier. The trapped electron's energy is taken from its orbital, as calculated in the same structure without that carrier. Not all of that study's levels are settled.", "At a charge of +1, it has 1 Se at 2.37 Å and 3 As at 2.38 Å, where Al had 3 As at 2.44 Å and 1 Se at 2.44 Å. At a charge of 0, with one unpaired electron and 69% of the atoms' spin on one Si, one Se and one As, it has 3 As at 2.44 Å and 1 Se at 2.54 Å, where Al had 3 As at 2.44 Å and 1 Se at 2.44 Å. At a charge of −1, it has 2 As at 2.40 Å, 1 Se at 2.44 Å and 1 Al at 2.88 Å, where Al had 3 As at 2.44 Å and 1 Se at 2.44 Å (of which 1 As is now 3.65 Å away), and lies 1.4 Å off the site.", "No starting structure put a second electron into the first one's distortion, so a state with two may lie lower than any here, which would deepen its level or add one.", "The charge 0 is stable by only 0.03 eV, which is within this method's error, so it may not be stable at all. The level (0/−1) lies so near the conduction-band bottom that the charge −1 may not be stable."]}, "run_times": {"this_property": ["Our DFT code, r²SCAN DFPT permittivity and Born charges with their ground state (4 atoms, 196 k-points, further k-points of its own for the field's response): 26 s on 4 vCPUs (Intel Xeon 6975P-C).", "Our DFT code, RPA@r²SCAN dielectric matrix at one q-point with its ground state (4 atoms, 4 k-points, 818 empty bands, 150 eV screening cutoff): 7 s on 4 vCPUs (AMD EPYC).", "Our DFT code, DD-RSH-CAM single point (4 atoms, 108 k-points): 12 s on 16 vCPUs (AMD EPYC).", "Our DFT code, r²SCAN single point (4 atoms, 108 k-points): 3 s on 4 vCPUs (AMD EPYC 9R45).", "Our DFT code, HSE06 single point (4 atoms, 108 k-points): 9 s on 16 vCPUs (AMD EPYC).", "Our DFT code, r²SCAN single point with band energies (4 atoms, 196 k-points, bands at 4 k-points): 8 s on 4 vCPUs (AMD EPYC).", "Our DFT code, r²SCAN DFPT Γ-point phonons, permittivity and Born charges with their ground state (4 atoms, 196 k-points, further k-points of its own for the field's response): 57 s on 4 vCPUs (Intel Xeon 6975P-C).", "pydefect, finite-size charge corrections, 23 runs: 2 to 3 s each on 4 vCPUs (AMD EPYC), summing to 56 s.", "Its runs, timed or not, include those on the perfect crystal, and the semilocal search for the defect's structures."]}}